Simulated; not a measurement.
{"property": "binding of a point defect to a dislocation", "host": "ZnS", "host_structure": "zinc-blende", "dislocation": "30° Shockley partial", "burgers_vector": "1/6⟨112⟩, 2.20 Å long", "line": "⟨110⟩", "glide_plane": "{111}", "core": "Zn core", "form": "glide set, unreconstructed", "defect": "Na in place of Zn", "series": ["Substitutes for Zn, and its vacancy, at the 30° Shockley partial (Zn core) in ZnS, by defect", "Na in place of Zn at the dislocations of ZnS, by dislocation"], "definition": "The defect's energy in the perfect crystal less that at its best place found at the core, each over the same cell without it, so that a positive value means attraction. The defect is defined by the atoms added and removed, and may take any shape. The main value has the Fermi level at the middle of each method's own gap, and on each side the charge that HSE06 makes stable there, among those found. The cores' own bands keep their filling.", "cell": "A periodic cell of 576 atoms, 15.2 Å long along the line, has two straight dislocations of opposite sign, joined by a ribbon of intrinsic stacking fault. Each lies 18 Å from the nearest other, and the cell was strained to cancel its mean stress, except along the line. The two cores are chemically unlike, and can carry opposite charges, which shifts each one's electrostatic potential. One dislocation takes the defect.", "method": "Plane-wave PAW DFT in our DFT code, at 0 K, with no vibrations or spin–orbit coupling. Every run has a cutoff of 330 eV (the middle of its fade, and below the program's default for many elements) and Gaussian smearing of 0.01 eV. r²SCAN relaxed the structures, at its own lattice. The values in HSE06 and a dielectric-dependent r²SCAN hybrid (18.4% exact exchange, which is 1/ε∞ in r²SCAN) are single points on those. Each supercell's energy follows our DFT code's search for lower electronic states, magnetic ones included. The reference is a perfect supercell of 576 atoms with the same length along the line. Forces are under 0.02 eV/Å, at the k-point (¼, ¼, ¼). Charged cells have Kumagai and Oba's correction, with r²SCAN's static permittivity (a mean of 8.5), and the two cells are aligned by the potential at the atoms farthest from the cores. A charge counts only where our own test finds its carriers bound to the defect, and not spread through the cell or along a core. A carrier that only a hybrid's own relaxation would trap is missed.", "search": "At the core the learned potential PET-MAD made 56 relaxations, from unlike sites and from random leaps. At each charge of the main search another learned potential relaxed 35 starts. DFT relaxed 20 structures: the lowest of those and some sites picked for their strain or bonding, and at other charges its own lowest and some with a bond opened. The perfect crystal was searched likewise, with 3 in DFT.", "known_errors": "This kind of calculation missed its small check against measurements. In Si, r²SCAN binds neutral O 44% and neutral B 90% more strongly than measured, and neutral Au 53% more weakly, though measurements average over sites. A weaker check of sites, mostly against images of nitride alloys, passed with 9 of 10: in eight cases in GaN, AlN and diamond (four from one experiment) r²SCAN puts the solute on the observed side of the core, as its size alone would, and in GaN it picks the dislocation that gathers more Al, but not the one that gathers more Mg. Binding energies in other hosts, and the charge levels, are unchecked. In 15 repeats, a cell with 1.8 times the atoms changed r²SCAN's binding by 0.025 eV (3%) on average, and by up to 0.08 eV (20%) for a charged dopant in GaAs. In 5, a longer line changed it by 0.016 eV (1%) on average. In 29 random cases, two searches from different seeds, one twice as wide and neither with exchanges of atoms, gave main values within 0.05 eV in 25. For a vacancy and an interstitial in SiC they differed by 0.6 and 0.7 eV (19 and 66%). In 6 cases the energy at some charge differed by over 0.1 eV, so the other charges and the levels are less sure. On 67 bindings in 14 semiconductors, r²SCAN in VASP differed by 0.024 eV (2%) on average, and at most by 0.18 eV (43%), for Cu in InP. That leaves out five in which VASP ended in another spin state, and those in which it gave no value. In 58 tests of r²SCAN, PBEsol and RPBE on small cells, these settings gave forces within 0.5% of those at 600 eV with the default cores.", "doubts": ["A charged defect's binding here includes the electrostatic potential of a charged line, which depends on the distance to the other core, and in a real crystal on its screening."], "charge": {"at_the_core": -1, "in_the_perfect_crystal": -1}, "binding_energy_eV": {"r²SCAN": 0.97, "HSE06": 1.02, "dielectric-dependent r²SCAN hybrid": 1.01}, "agreement": "All find attraction. They span 0.05 eV, or 5% of their mean size.", "by_charge": {"+1": {"r²SCAN at the core": "changes the other dislocation's bonds, probably by passing carriers to it", "r²SCAN in the perfect crystal": "leaves holes in a band"}, "0": {"r²SCAN at the core": "leaves holes in a band", "r²SCAN in the perfect crystal": "leaves holes in a band"}, "−1": {"r²SCAN at the core": "4 S + 2 Zn at 2.54–3.01 Å, 0.0 μB", "r²SCAN in the perfect crystal": "4 S at 2.56 Å, 0.0 μB", "binding_eV": {"r²SCAN": 0.97, "HSE06": 1.02}}, "−2": {"r²SCAN at the core": "4 S + 3 Zn at 2.59–3.23 Å, 1.0 μB, but not stable while the clean core is neutral, so the core itself may hold these carriers", "r²SCAN in the perfect crystal": "not calculated"}, "−3": {"r²SCAN at the core": "5 S + 3 Zn at 2.61–3.21 Å, 0.0 μB, but not stable while the clean core is neutral, so the core itself may hold these carriers", "r²SCAN in the perfect crystal": "not calculated"}}, "charge_levels": {"about": "Transitions between the charges that count, in eV above the perfect crystal's valence edge, so with no shallow, hydrogen-like ones. HSE06 has only the charges that r²SCAN makes stable, or nearly so, in or near its gap, at the core or in the crystal. The core's are given only within the window in which the clean core stays neutral, as judged by the clean array's bands and by opening or forming a bond to trap two carriers, with like trials of one.", "r²SCAN": {"crystal's_gap": 2.71, "in_the_perfect_crystal": "none found", "window": [0.99, 1.88], "at_the_core": "none found", "binding_eV_with_the_Fermi_level_at_the_window's_ends": [0.97, 0.97]}, "HSE06": {"crystal's_gap": 3.38, "in_the_perfect_crystal": "none found", "window": [1.05, 2.42], "at_the_core": "none found", "binding_eV_with_the_Fermi_level_at_the_window's_ends": [1.02, 1.02]}}, "by_place": {"about": "r²SCAN's binding at each unlike place that it relaxed, with the charge −1 there and in the perfect crystal.", "columns": ["x from the core's middle (Å)", "y", "the clean site's volume (% over the crystal's)", "nearest atoms", "binding (eV)"], "rows": [[-0.1, 0.0, 14.1, "4 S + 2 Zn at 2.54–3.01 Å", 0.97], [3.0, -0.2, -0.9, "4 S at 2.58–2.75 Å", 0.94], [-2.8, 0.0, -0.9, "4 S + 1 Zn at 2.58–3.19 Å", 0.91], [-1.6, -3.2, 3.3, "4 S at 2.57–2.61 Å", 0.72], [2.4, 3.1, -2.2, "4 S at 2.53–2.58 Å", 0.33], [-9.3, -9.4, 0.0, "4 S at 2.56 Å", 0.01, "between the dislocations"]]}, "structures_in_r²SCAN": {"about": "Of the main states. Atoms are given in Å from the guest, with z along the line, and at the core y normal to {111}. The crystal's nearest neighbours are 2.33 Å apart. A Löwdin charge depends on its basis, and suits only a comparison of the two places.", "clean_core": {"period_ang": 3.81, "in_7.62_ang_of_line": {"rings_of_3_4_5_or_7_atoms": {}, "atoms_without_their_four_usual_neighbours": {"Zn bonded to 3 S": 2}}, "shortest_and_longest_bonds_ang": {"Zn–S": [2.24, 2.41]}, "least_and_greatest_bond_angle_deg": [95, 126]}, "at_the_core": {"ang_from_the_core's_middle": 0.1, "side": "level with its middle", "clean_site's_Voronoi_volume_percent_over_the_crystal's": 14.1, "clean_site's_neighbours": {"S": 3}, "electron's_potential_energy_at_the_clean_site_over_the_far_atoms'_eV": -1.12, "nearest_atoms": "4 S + 2 Zn at 2.54–3.01 Å", "ang_off_its_site": 1.03, "host_atoms_that_moved_over_0.3_bonds": 0, "Lowdin_charge_e": 0.62, "moment_added_to_the_cell_muB": 0.0, "charge_correction_eV": 0.09, "atoms": ["Na 0.00 0.00 0.00", "S 2.30 -0.99 0.47", "S -1.81 -0.90 1.60", "S 0.18 2.36 1.05", "S -1.73 -0.88 -2.25", "Zn -2.98 -0.11 -0.27", "Zn 0.17 0.11 -3.00", "Zn -0.93 3.15 -0.76", "Zn 3.34 -0.13 -1.36", "S 0.17 2.35 -2.77", "S -3.06 2.21 -0.64", "Zn 1.99 -3.27 0.23", "Zn 2.34 3.07 0.81", "S -0.30 -3.94 -0.07", "Zn -1.54 -3.19 1.77", "Zn 3.26 -0.11 2.37", "S 2.12 -0.93 -3.34", "Zn -1.48 -3.26 -2.01"]}, "in_the_perfect_crystal": {"nearest_atoms": "4 S at 2.56 Å", "ang_off_its_site": 0.02, "host_atoms_that_moved_over_0.3_bonds": 0, "Lowdin_charge_e": 0.62, "moment_added_to_the_cell_muB": 0.0, "charge_correction_eV": 0.09, "atoms": ["Na 0.00 0.00 0.00", "S -2.41 -0.87 0.00", "S 0.01 2.56 0.00", "S 1.22 -0.87 -2.08", "S 1.22 -0.86 2.08", "Zn 0.04 -0.03 3.83", "Zn 0.04 -0.03 -3.83", "Zn -1.09 3.15 -1.90", "Zn -1.09 3.15 1.90", "Zn -3.33 -0.03 -1.90", "Zn -3.33 -0.03 1.90", "Zn 2.21 3.14 0.00", "Zn -2.23 -3.14 0.00", "Zn 1.14 -3.13 1.94", "Zn 3.33 -0.03 1.94", "Zn 3.33 -0.03 -1.94", "Zn 1.14 -3.13 -1.94"]}}, "run_times": ["r²SCAN relaxation of the host alone in the dipole's cell, with a search for lower electronic states, in our DFT code (576 atoms): 43 s on one H100.", "a search of a defect's sites and shapes, with the learned potential PET-MAD, 2 runs (576 atoms): 233 to 322 s each on 16 vCPUs (AMD EPYC 9755).", "r²SCAN relaxation of the defect in the dipole's cell, with a search for lower electronic states, in our DFT code, 20 runs (576 atoms): 39 to 330 s each on one H100.", "relaxations with a learned potential, and not DFT, 8 runs (576 atoms): 3 to 8 s each on one shared H100.", "r²SCAN relaxation of the host after the guest has left, in the dipole's cell, with a search for lower electronic states, in our DFT code, 7 runs (576 atoms): 44 to 65 s each on one H100.", "HSE06 single point of the defect in the dipole's cell, with a search for lower electronic states, in our DFT code, 3 runs (576 atoms): 87 to 92 s each on one H100.", "HSE06 single point of the host alone in the dipole's cell, with a search for lower electronic states, in our DFT code (576 atoms): 93 s on one H100.", "r²SCAN relaxation of carriers that the clean core traps, in the dipole's cell, with a search for lower electronic states, in our DFT code, 6 runs (576 atoms): 62 to 359 s each on one H100.", "HSE06 single point of carriers that the clean core traps, in the dipole's cell, with a search for lower electronic states, in our DFT code, 3 runs (576 atoms): 88 to 90 s each on one H100.", "dielectric-dependent r²SCAN hybrid single point of the defect in the dipole's cell, with a search for lower electronic states, in our DFT code (576 atoms): 126 s on one H100.", "dielectric-dependent r²SCAN hybrid single point of the host alone in the dipole's cell, with a search for lower electronic states, in our DFT code (576 atoms): 127 s on one H100.", "r²SCAN relaxation of the host alone in the perfect supercell, with a search for lower electronic states, in our DFT code (576 atoms): 36 s on one H100.", "r²SCAN relaxation of the defect in the perfect supercell, with a search for lower electronic states, in our DFT code, 3 runs (576 atoms): 40 to 93 s each on one H100.", "HSE06 single point of the defect in the perfect supercell, with a search for lower electronic states, in our DFT code (576 atoms): 89 s on one H100.", "HSE06 single point of the host alone in the perfect supercell, with a search for lower electronic states, in our DFT code (576 atoms): 92 s on one H100.", "dielectric-dependent r²SCAN hybrid single point of the defect in the perfect supercell, with a search for lower electronic states, in our DFT code (576 atoms): 125 s on one H100.", "dielectric-dependent r²SCAN hybrid single point of the host alone in the perfect supercell, with a search for lower electronic states, in our DFT code (576 atoms): 130 s on one H100."]}